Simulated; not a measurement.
{"series": "Ions by the loss of L from BMeL (L neutral), in the gas", "what_changes": "the ligand L", "about": "These values are gathered from the members' own records, and the series may have further members that aren't given here. A pair of members is compared in the methods that have both. The methods disagree on it if two put it in opposite orders, each by more than any stated margin, and it's otherwise too close to tell if one is within that margin. Signs are counted likewise. A percentage is null where the mean size is within the margin. Agreement between methods doesn't show that they're right.", "quantities": [{"quantity": "the threshold at 0 K of dissociative ionisation, in eV", "methods_and_checks": ["A threshold is the least energy that an electron has to bring for the parts at rest, with no barrier or resonance calculated, and a negative one means that the step gives out energy. Single points in PySCF, in a triple-zeta basis with diffuse functions (quadruple zeta for CCSD(T)), on ωB97X-D3(BJ) structures, with a shared spin–orbit shift and, unless the value is vertical, zero-point energy. A member may never have been made. Each ion has the lowest form that any start reached. Other isomers weren't searched for, and may lie lower. The check that follows covers only the members that are marked as within it. On 16 measured thresholds of dissociative ionisation (of halomethanes, three hydrides and three carbonyls), ωB97M-V is off by a mean of 0.25 eV (2.1%), which passes the limit of 3% that was set beforehand, as do its trends."], "members": [{"member": "e⁻ + BMe(PH3) → BMe⁺ + PH3 + 2 e⁻ (L = PH3, phosphine)", "note": "The singlet of BMe(PH3) lies too close to its triplet to be sure of its spin.", "ωB97M-V": 8.79, "PBE0-D3(BJ)": 9.21, "r²SCAN-D4": 9.19, "B2GP-PLYP-D3(BJ)": 8.85, "CCSD(T)": 8.88}, {"member": "e⁻ + BMe(AsH3) → BMe⁺ + AsH3 + 2 e⁻ (L = AsH3, arsine)", "note": "The methods disagree on the spin of BMe(AsH3): the triplet is lower in PBE0-D3(BJ) and r²SCAN-D4, by up to 0.18 eV. The relaxed BMe(AsH3) is taken as the singlet in every method.", "ωB97M-V": 8.8, "PBE0-D3(BJ)": 8.7, "r²SCAN-D4": 8.53, "B2GP-PLYP-D3(BJ)": 8.68, "CCSD(T)": 8.87}, {"member": "e⁻ + BMe(NH3) → BMe⁺ + NH3 + 2 e⁻ (L = NH3, ammine)", "ωB97M-V": 9.1, "PBE0-D3(BJ)": 9.02, "r²SCAN-D4": 8.84, "B2GP-PLYP-D3(BJ)": 8.94, "CCSD(T)": 9.14}, {"member": "e⁻ + BMe(NMe3) → BMe⁺ + NMe3 + 2 e⁻ (L = NMe3, trimethylamine)", "ωB97M-V": 9.29, "PBE0-D3(BJ)": 9.16, "r²SCAN-D4": 9.02, "B2GP-PLYP-D3(BJ)": 9.15, "CCSD(T)": 9.42}, {"member": "e⁻ + BMe(OH2) → BMe⁺ + H2O + 2 e⁻ (L = OH2, aqua)", "note": "BMe(OH2) has its OH2 only loosely held, 2.3 Å from B at the nearest, with no true bond.", "ωB97M-V": 8.97, "PBE0-D3(BJ)": 8.76, "r²SCAN-D4": 8.56, "B2GP-PLYP-D3(BJ)": 8.8, "CCSD(T)": 9.02}], "agreement": {"margin": 0.05, "all methods": {"on_each_member's_sign": {"agree": 5, "disagree": 0}, "on_each_pair's_order": {"agree": 5, "disagree": 3, "too_close_to_tell": 2}}, "PBE0-D3(BJ) against ωB97M-V": {"on_each_member's_sign": {"agree": 5, "disagree": 0}, "on_each_pair's_order": {"agree": 6, "disagree": 2, "too_close_to_tell": 2}, "mean_difference": -0.02, "mean_absolute_difference_as_percent_of_the_mean_size": 2.1, "mean_absolute_difference_in_changes_between_members_as_percent_of_their_mean_size": 100.8}, "r²SCAN-D4 against ωB97M-V": {"on_each_member's_sign": {"agree": 5, "disagree": 0}, "on_each_pair's_order": {"agree": 5, "disagree": 3, "too_close_to_tell": 2}, "mean_difference": -0.162, "mean_absolute_difference_as_percent_of_the_mean_size": 3.6, "mean_absolute_difference_in_changes_between_members_as_percent_of_their_mean_size": 125.4}, "B2GP-PLYP-D3(BJ) against ωB97M-V": {"on_each_member's_sign": {"agree": 5, "disagree": 0}, "on_each_pair's_order": {"agree": 8, "disagree": 0, "too_close_to_tell": 2}, "mean_difference": -0.106, "mean_absolute_difference_as_percent_of_the_mean_size": 1.4, "mean_absolute_difference_in_changes_between_members_as_percent_of_their_mean_size": 38.5}, "CCSD(T) against ωB97M-V": {"on_each_member's_sign": {"agree": 5, "disagree": 0}, "on_each_pair's_order": {"agree": 9, "disagree": 0, "too_close_to_tell": 1}, "mean_difference": 0.076, "mean_absolute_difference_as_percent_of_the_mean_size": 0.8, "mean_absolute_difference_in_changes_between_members_as_percent_of_their_mean_size": 16.9}}}]}